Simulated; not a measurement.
{"formula": "KGaOS", "space_group": "Pmc2_1", "property": "electric field gradients and quadrupole couplings", "method": {"name": "r²SCAN", "program": "dft", "known_error": "In our tests on 74 crystals, 83 quadrupole couplings of various elements lay typically 10% from the measured ones, and within 25% four times in five, though small ones can be far off."}, "notes": ["The gradients are for atoms at rest. Vzz is the tensor's principal value of largest size. A coupling is the size of eQVzz/h, for the isotope's tabulated quadrupole moment Q (Stone, IAEA, INDC(NDS)-0833, 2021).", "The remaining notes are on the crystal's structure and ground state.", "The gap in r²SCAN is typically 20 to 30% too narrow, by our tests."], "values": {"sites": {"K": {"Vzz_1e21_V_per_m2": -3.53, "asymmetry": 0.72, "isotope": "39K", "quadrupole_coupling_size_MHz": 5.14, "highest_NQR_line_MHz": 2.79}, "Ga": {"Vzz_1e21_V_per_m2": -5.24, "asymmetry": 0.12, "Vzz_axis": "at 26° to its shortest bond (to O)", "isotope": "69Ga", "quadrupole_coupling_size_MHz": 21.7, "highest_NQR_line_MHz": 10.9}, "O": {"Vzz_1e21_V_per_m2": 10.5, "asymmetry": 0.42, "isotope": "17O", "quadrupole_coupling_size_MHz": 6.52, "highest_NQR_line_MHz": 1.89}, "S": {"Vzz_1e21_V_per_m2": -11.1, "asymmetry": 0.73, "isotope": "33S", "quadrupole_coupling_size_MHz": 18.7, "highest_NQR_line_MHz": 10.1}}}, "structure": {"cell": {"a": 3.697, "b": 7.707, "c": 6.029}, "sites": [["K", "2a", 0, 0.214, 0], ["Ga", "2b", 0.5, 0.3824, 0.4491], ["O", "2b", 0.5, 0.438, 0.149], ["S", "2a", 0, 0.2069, 0.5011]], "relaxed_in": "r²SCAN", "starting_structure": "a calculated one from the Open Quantum Materials Database"}, "ground_state": {"method": "r²SCAN", "program": "dft", "energy_above_hull_meV_per_atom": 57, "magnetic_order": "none"}, "notes_on_the_results": {"notes": ["Among the atoms of Ga, Vzz lies along 2 different directions.", "By Löwdin's projections, Ga's p orbital along the axis of Vzz holds 0.47 electrons, and the two across it 0.52 each on average. These counts move charge from anions to cations, so they compare only between sites with like neighbours, and to about 0.03 electron. In our tests an imbalance of under 0.2 electron followed the gradient poorly."]}, "run_times": {"this_property": ["r²SCAN single point with electric field gradients (8 atoms, 240 k-points): 17 s on 4 vCPUs (Intel Xeon).", "r²SCAN single point (8 atoms, 240 k-points): 67 s on 4 vCPUs (Intel Xeon).", "Together these used 5.6 vCPU-minutes."]}}